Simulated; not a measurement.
{"formula": "Cs3NaAg2As2", "space_group": "Pm", "property": "Bader charges", "method": {"name": "r²SCAN+rVV10, with Bader's analysis of the density", "program": "our DFT code", "known_error": "In our tests on over 100 crystals, our DFT code's and VASP's mean charges of an element differed by 0.01 e in the median, and by about 0.3 e at most, in perchlorates, where our DFT code's match a calculation with all the electrons."}, "notes": ["Sites are numbered by element in the order of the structure's list, and are given only where an element's atoms differ by 0.05 e or more.", "A Bader charge is not an oxidation state: in a salt it's usually smaller, and in an alloy it also counts how the atoms share the space.", "Our own script averages the atoms' charges, and gives any maximum of the density on a bond between two like atoms of a non-metal or metalloid to those atoms.", "The remaining notes are on the crystal's structure and ground state.", "The gap in r²SCAN+rVV10 is typically 20 to 30% too narrow, by our tests."], "structure": {"cell": {"a": 6.797, "b": 6.007, "c": 6.752, "beta": 102.89}, "sites": [["Cs", "1a", 0, 0, 0], ["Cs", "1a", 0.3332, 0, 0.642], ["Cs", "1b", 0.628, 0.5, 0.9103], ["Na", "1b", 0.352, 0.5, 0.3173], ["Ag", "2c", 0.7926, 0.2443, 0.434], ["As", "1a", 0.5326, 0, 0.2014], ["As", "1b", 0.0629, 0.5, 0.6246]], "relaxed_in": "r²SCAN+rVV10", "starting_structure": "a calculated one from the Open Quantum Materials Database"}, "values": {"mean_charges_e": {"Cs": 0.68, "Na": 0.8, "Ag": -0.23, "As": -1.19}, "charges_of_unlike_sites_e": {"As1": -1.22, "As2": -1.17}, "mean_basin_volumes_Å3": {"Cs": 37.8, "Na": 13.2, "Ag": 29.1, "As": 41.9}}, "ground_state": {"method": "r²SCAN+rVV10", "program": "our DFT code", "energy_above_hull_meV_per_atom": 51, "magnetic_order": "none"}, "run_times": {"this_property": ["Our DFT code, r²SCAN+rVV10 single point with Bader charges (8 atoms, 150 k-points): 69 s on 4 vCPUs (Intel Xeon)."]}}